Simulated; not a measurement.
{"formula": "Rb2UO2I4", "space_group": "C2/m", "property": "refractive index and optical absorption", "method": {"name": "r²SCAN with spin–orbit coupling, by independent particles, with the shift that would give HSE06's gap without the coupling, and without excitons, local fields or phonons", "program": "dft", "known_error": "In our tests it missed 15 measured gaps of compounds of Tl, Pb or Bi by 0.4 eV on average, mostly too low, and eight refractive indices were 4% too high."}, "notes": ["Each transition is smeared by 0.1 eV, which limits how well an onset is placed.", "The remaining notes are on the crystal's structure and ground state.", "Where empty 5f levels set the gap, that in r²SCAN+rVV10 can be far narrower than a hybrid functional's, and we haven't tested it against measurement.", "With spin–orbit coupling a gap in r²SCAN+rVV10 is usually too narrow, so it needn't be nearer the real one than the gap without."], "caution": "Some of these results are doubtful; see the notes after them.", "structure": {"cell": {"a": 12.366, "b": 8.461, "c": 6.387, "beta": 97.51}, "sites": [["Rb", "4i", 0.3461, 0, 0.196], ["U", "2a", 0, 0, 0], ["O", "4i", 0.1168, 0, 0.8665], ["I", "8j", 0.1129, 0.2591, 0.2815]], "relaxed_in": "r²SCAN+rVV10", "starting_structure": "a calculated one from the Alexandria database"}, "values": {"refractive_index_at_long_wavelengths": 1.91, "electronic_permittivity": 3.66, "refractive_index_at_589_nm": 2.09, "refractive_index_at_589_nm_by_polarisation": {"at 35° from a": 1.83, "at 43° from c": 2.17, "along b": 2.25}, "birefringence_at_long_wavelengths": 0.199, "birefringence_at_589_nm": 0.419, "abbe_number": null, "onset_of_direct_absorption_at_1_per_μm_eV": 2.27, "onset_above_band_gap_eV": 0.06, "onset_of_direct_absorption_at_10_per_μm_eV": 2.84, "direct_absorption_at_589_nm_per_μm": 0, "efficiency_of_an_ideal_solar_cell_0.5_μm_thick_by_direct_absorption_percent": 16.3}, "ground_state": {"method": "r²SCAN+rVV10", "program": "dft", "energy_above_hull_meV_per_atom": 67, "magnetic_order": "none"}, "notes_on_the_results": {"notes": ["Every transition is moved up by 1.00 eV, which without the coupling would make the least direct gap 2.47 eV, as in HSE06. The coupling narrows r²SCAN's least direct gap by 0.20 eV, to 1.27 eV, which the shift makes 2.27 eV. It narrows r²SCAN's band gap by 0.25 eV, and the same change turns the 2.47 eV in HSE06 into 2.21 eV.", "Some polarisation reaches 1 per μm at 2.27 eV, and at 3.34 eV all of them do, a spread of 1.07 eV. The first polarisation lies along b and the last at 35° from a, 90° apart.", "Up to 9 eV, the mean ε₂, smoothed by 0.1 eV, has peaks of 1.8 at 3.3 eV and 1.7 at 5.5 eV.", "The mean index rises by 0.0846 from 656 to 486 nm, for an Abbe number of 12.9, which doesn't count, since the crystal absorbs at or near those wavelengths.", "Sunlight (AM1.5G) offers 10.4 mA/cm² above the band gap of 2.21 eV, of which a film 500 nm thick on a mirror, with no reflection at its front, absorbs 9.3 by direct transitions. With only the radiative loss of a perfect absorber with that gap, a film's efficiency would be 16.3%.", "Without the coupling, by the same functional and shift, absorption would reach 1 per μm at 2.49 eV, which is 0.02 eV above its band gap of 2.47 eV; the spread between polarisations would be 0.45 eV; the index at 589 nm would be 2.04; a film's efficiency would be 12.4%.", "With an empty 5f shell, the real absorption can begin far under HSE06's gap. UO₃'s begins about 1 eV under it (Wei et al., Chem. Sci. 16, 6744, 2025), and uranyl salts absorb from 2.5 eV (Skrodzki et al., Sci. Rep. 8, 11629, 2018), though our HSE06 gives UO₂F₂ a gap of 5.0 eV. r²SCAN misplaces the f levels of uranium, so the transitions from or to them are unreliable."]}, "run_times": {"this_property": ["r²SCAN single point, 2 runs (9 atoms): 13 s (30 k-points) and 34 s (120 k-points) on 4 vCPUs (Intel Xeon).", "r²SCAN single point with band energies (9 atoms, 30 k-points, bands at 75 k-points): 10 s on 16 vCPUs (Intel Xeon).", "r²SCAN single point with band energies (9 atoms, 30 k-points, bands at 26 k-points): 17 s on 4 vCPUs (Intel Xeon).", "HSE06 single point with band energies (9 atoms, 50 k-points, bands at 4 k-points): 3.6 min on 16 vCPUs (Intel Xeon).", "r²SCAN+SOC single point with band energies (9 atoms, 30 k-points, with a search for the band edges over many further k-points): 13 s on 16 vCPUs (Intel Xeon).", "r²SCAN+SOC single point with independent-particle optics (9 atoms, 36 k-points, 972-point k-mesh for the optics, 138 empty bands): 76 min on 16 vCPUs (Intel Xeon).", "r²SCAN single point with independent-particle optics (9 atoms, 36 k-points, 972-point k-mesh for the optics, 125 bands): 58 s on 16 vCPUs (Intel Xeon).", "r²SCAN single point with independent-particle optics (9 atoms, 60 k-points, 125 bands, k·p interpolation between the k-points): 80 s on 4 vCPUs (Intel Xeon).", "Together these used 22 vCPU-hours."]}}